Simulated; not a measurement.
{"formula": "Nb4Ru5Ir", "space_group": "P-1", "property": "relaxed structure and formation energy", "method": {"name": "r²SCAN", "program": "dft", "known_error": "On alloys and other crystals with few anions or none in our tests, it missed measured formation enthalpies by 0.05 eV per atom and volumes by 1.5% on average. Its competing phases and elements may have used any of our builds. Put on one zero, their energies agreed within 0.13 meV per atom in nine of ten, but about one magnetic run in fifty ended in another state."}, "notes": ["A learned potential took the relaxation's first steps, and DFT finished it. No distortion of lower symmetry was looked for, except any that an order of spins or orbitals brings, so the crystal may be unstable against one.", "The values with spin–orbit coupling rest on a further run, with no atom moved. All the others leave it out.", "The hull is built from a list of measured and predicted phases of these elements, in the same method. Most of those were relaxed by a learned potential and then loosely by DFT, which in a few left the potential's cell as it was.", "In our tests the cohesive energies of 22 transition metals missed by 0.4 eV per atom on average, and a compound carries its elements' errors in proportion.", "The states at the Fermi level are averaged over about 0.1 eV.", "A label such as Nb1 counts that element's sites, in the structure's order.", "The formation energy is relative to bcc Nb, hcp Ru and fcc Ir.", "Our list of phases has no other structure of this formula, so none was compared."], "values": {"formation_energy_eV_per_atom": -0.301, "energy_above_hull_meV_per_atom": 55, "cohesive_energy_eV_per_atom": 6.73, "band_gap_eV": 0.0, "states_at_fermi_level_per_eV_per_atom": 0.58, "unenhanced_sommerfeld_coefficient_mJ_per_K2_per_mol_of_atoms": 1.37, "density_g_per_cm3": 11.5, "volume_Å3_per_atom": 15.44, "magnetic_order": "none", "formation_energy_with_spin_orbit_eV_per_atom": -0.302, "band_gap_with_spin_orbit_eV": 0.0, "states_at_fermi_level_with_spin_orbit_per_eV_per_atom": 0.58, "dimensions_of_bonding": 3, "is_polar": false, "nearest_neighbours_Å": {"Nb–Ru": 2.64, "Nb–Ir": 2.67}, "neighbours": {"Nb1": "8 Ru (7 at 2.64 to 2.79 and 1 at 3.26 Å), 1 Ir at 2.69 Å and 4 Nb at 2.93 to 3.43 Å", "Nb2": "7 Ru at 2.65 to 2.80 Å, 2 Ir at 2.67 and 2.96 Å and 3 Nb (1 at 3.07, 1 at 3.12 and 1 at 3.17 Å) [cuboctahedron]", "Ru1": "4 Nb (2 at 2.67 and 2 at 2.68 Å), 2 Ir at 2.72 Å and 6 Ru (2 at 2.77, 2 at 2.80 and 2 at 2.86 Å) [cuboctahedron]", "Ru2": "7 Nb (6 at 2.65 to 2.76 and 1 at 3.26 Å), 5 Ru at 2.86 to 3.09 Å and 1 Ir at 2.87 Å", "Ru3": "6 Nb at 2.64 to 2.80 Å, 5 Ru at 2.77 to 2.98 Å and 1 Ir at 2.86 Å [cuboctahedron]", "Ir": "6 Nb (2 at 2.67, 2 at 2.69 and 2 at 2.96 Å) and 6 Ru (2 at 2.72, 2 at 2.86 and 2 at 2.87 Å) [cuboctahedron]"}, "lowest_mixture_of_other_formulas": [{"formula": "Nb3Ru5", "space_group": "Pbam", "share_of_atoms": 0.758, "formation_energy_eV_per_atom": -0.292, "structure_is_from": "our own calculations"}, {"formula": "Nb2RuIr3", "space_group": "Cmmm", "share_of_atoms": 0.158, "formation_energy_eV_per_atom": -0.595, "structure_is_from": "Alexandria"}, {"formula": "Nb3Ir", "space_group": "Pm-3n", "share_of_atoms": 0.084, "formation_energy_eV_per_atom": -0.487, "structure_is_from": "the Materials Project"}], "energy_above_that_mixture_meV_per_atom": 55}, "structure": {"cell": {"a": 4.735, "b": 5.443, "c": 6.574, "alpha": 75.23, "beta": 72.07, "gamma": 78.26}, "sites": [["Nb", "2i", 0.1993, 0.8336, 0.6256], ["Nb", "2i", 0.3496, 0.6271, 0.1974], ["Ru", "1a", 0, 0, 0], ["Ru", "2i", 0.2456, 0.3304, 0.594], ["Ru", "2i", 0.393, 0.1067, 0.1986], ["Ir", "1c", 0, 0.5, 0]], "relaxed_in": "r²SCAN", "before_relaxation": {"source": "a calculated one from the Alexandria database", "space_group": "P-1", "cell": {"a": 4.77, "b": 5.483, "c": 6.617, "alpha": 75.26, "beta": 72.19, "gamma": 78.17}, "sites": [["Nb", "2i", 0.1998, 0.8329, 0.6239], ["Nb", "2i", 0.3521, 0.6254, 0.1971], ["Ru", "1a", 0, 0, 0], ["Ru", "2i", 0.2435, 0.3301, 0.5942], ["Ru", "2i", 0.3938, 0.1071, 0.1974], ["Ir", "1c", 0, 0.5, 0]]}}, "notes_on_the_results": {"notes": ["No lower state came from starting with parallel or opposed spins."]}, "run_times": {"relaxation_and_ground_state": ["The learned potential PET-MAD, first guess at the structure, which DFT may not use (10 atoms): 9 s on 4 vCPUs (AMD EPYC).", "r²SCAN single point (10 atoms, 60 k-points, spin-polarised): 17 s on 4 vCPUs (AMD EPYC).", "r²SCAN single point, 12 runs: from 7 s (10 atoms, 240 k-points, light settings) to 36 s (20 atoms, 140 k-points, spin-polarised, light settings) on 16 vCPUs (AMD EPYC), summing to 3.5 min.", "r²SCAN relaxation (10 atoms, 270 k-points, 7 steps): 25 s on 16 vCPUs (AMD EPYC).", "r²SCAN single point with band energies (10 atoms, 324 k-points, bands at 734 k-points): 25 s on 16 vCPUs (AMD EPYC).", "r²SCAN single point with density of states (10 atoms, 120 k-points, 960-point k-mesh for the density of states): 12 s on 16 vCPUs (AMD EPYC).", "r²SCAN+SOC single point with density of states (10 atoms, 120 k-points, 960-point k-mesh for the density of states): 68 s on 16 vCPUs (AMD EPYC).", "Together these used 92 vCPU-minutes."]}}